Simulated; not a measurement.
{"material": "amorphous Si₂N₂O", "defect": "Sc in place of Si", "method": "These results are calculated by density functional theory, in the hybrid HSE06 unless a key names another functional. The film is modelled by 6 periodic cells, with no surface, which were chosen from 32 for a low energy, a wide gap and few dangling bonds. First the learned potential PET-MAD-S 1.6 quenched 1 from the melt at about 60 K/ps, with springs to keep hot anions from pairing; learned NEP potentials quenched 5 from the melt at about 4 K/ps and a chosen density, with springs against gas molecules, and the learned PET-MAD-S 1.6 annealed those. r²SCAN then aged each by keeping whichever of over 100 local disturbances lowered it, and r²SCAN+rVV10 relaxed it to zero stress. Plain r²SCAN then relaxed its atoms once more. Each site is a random Si atom of a cell. The film only relaxes about the defect, and isn't melted or annealed with it, so an impurity that was there during growth may be bonded otherwise. Our plane-wave PAW DFT code relaxed each charge at fixed volume and spin, first in r²SCAN (500 eV) from distorted starts and from the neighbouring charges' structures, and then in HSE06 (450 eV) from the best of those, at the k-point (¼, ¼, ¼), with Γ too for the band edges. Spin–orbit coupling and zero-point motion are left out. Charged cells have Kumagai and Oba's correction, and vertical levels that of Gake et al., both in our own code, with the film's dielectric constants from perturbation theory in r²SCAN, at Γ in one to three of its cells.", "known_error": "In our tests, mostly on vacancies, H and main-group guests in oxides and nitrides, a site's thermodynamic level in HSE06 moved by 0.05 eV in VASP at the same structures (root mean square), by 0.2 in a cell four times as large, and by 0.2 with 60% more starts, which moved a mean of six sites by 0.1. Most hardly moved, and a few by 1 eV or more. Those starts moved HSE06's vertical levels by 0.4 eV, and formation energies in both HSE06 and r²SCAN by 0.2, apart from two sites in Si₃N₄. Where we compared them, HSE06's gaps of such cells lay from about 1.5 eV under measured ones (SiO₂ and AlN) to about 1 over (Nb₂O₅), so whether a level near an edge is in a real film's gap isn't settled.", "check_against_measurements": "We found no measured level of an identified defect in an amorphous nitride. In HSE06, eleven vertical levels in amorphous oxides were 0.9 eV from measured absorption, photoemission and detrapping energies (root mean square), which misses our bar of 0.6, though an absorption also has the attraction that these leave out. The error in a change was 1.2 eV, against 2.1 for predicting none. HSE06's thermodynamic levels in two silicate glasses failed against redox potentials in melts: under 80% of pairs were in order, and changes were worse than predicting none. A melt compensates each charge and these cells don't, and the errors follow the defect's charge, by about 1 eV for each unit.", "definitions": "A level is the Fermi level at which two relaxed charges are equal in energy, whatever barrier lies between them. A vertical level keeps the atoms of its first charge, and has no attraction between electron and hole. Each method's edges are its own highest filled and lowest empty levels of the same cell with nothing added. They can be tail states, and they and the film's own traps can lie on the miscoordinated atoms that a fast quench leaves. U is the level at which a charge gains an electron less that at which it loses one. It is given only at sites where every carrier is on or beside the defect, and the spin on the Sc changes in both steps with no bond between anions made or broken, so its mean needn't be the difference of the mean levels. A carrier counts as spread if under about half of it lies in a sphere of 15 atoms' volume. So small a cell can't hold a shallow, hydrogen-like state. A state with no unpaired electron is spin-restricted. Each method has its own state of each charge, which is the lowest that it found, except that one with a spread carrier has to be 0.7 eV lower to count, and one with a carrier trapped elsewhere 0.5 eV. Charges that weren't tried can be lower, as the film itself can trap further carriers. A bond is any contact within 0.45 Å of the covalent radii's sum that no third atom bridges at over 80°. Formation energies have the Fermi level at the method's own valence edge, and exchange atoms with hcp Sc and Si. They leave out what the glass itself gained, where undoing the defect shows a gain. If the Sc held all the change, its formal valence would be the charge plus 4. An atom's spin or share is that in its Voronoi cell.", "charges_tried": ["0", "−1"], "site": "3 of 6", "place_angstrom": [5.19, 6.1, 0.76], "bonds_of_the_Si_that_was_there_in_r2scan": "N at 1.75, N at 1.76, N at 1.76, N at 1.79 Å", "the_host_cells_atoms_by_number_of_bonds_in_r2scan": {"N": {"2": 1, "3": 42, "4": 1}, "O": {"2": 22}, "Si": {"4": 44}}, "structure_before_relaxing_made_from_the_r2scan_host": {"lattice_angstrom": [[10.882, 0.043, 0.028], [0.043, 10.531, -0.112], [0.028, -0.112, 10.928]], "positions_angstrom": {"N1": [3.54, 1.75, 7.59], "N2": [4.37, 1.35, 4.31], "N3": [6.91, 5.54, 5.62], "N4": [8.77, 7.48, 9.7], "N5": [7.25, 0.51, 3.97], "N6": [9.35, 7.92, 1.51], "N7": [2.83, 6.59, 3.69], "N8": [6.58, 8.0, 3.61], "N9": [4.87, 3.47, 5.88], "N10": [1.33, 0.74, 10.61], "N11": [2.66, 8.43, 6.0], "N12": [3.5, 10.51, 1.54], "N13": [9.22, 5.3, 0.28], "N14": [0.47, 10.29, 5.78], "N15": [8.69, 10.05, 10.65], "N16": [6.85, 6.48, 1.31], "N17": [10.92, 7.11, 3.71], "N18": [3.89, 5.09, 1.37], "N19": [2.04, 6.16, 10.32], "N20": [1.95, 9.88, 8.11], "N21": [6.34, 1.31, 6.62], "N22": [5.47, 5.63, 9.98], "N23": [1.88, 7.98, 1.6], "N24": [10.77, 5.55, 8.6], "N25": [2.93, 4.0, 3.85], "N26": [4.69, 7.68, 1.34], "N27": [8.09, 1.67, 8.77], "N28": [4.8, 7.43, 5.56], "N29": [6.72, 2.89, 4.08], "N30": [7.58, 9.65, 8.17], "N31": [2.05, 2.85, 5.73], "N32": [10.25, -0.04, 8.55], "N33": [5.35, 5.42, 3.75], "N34": [8.02, 5.11, 8.52], "N35": [9.54, 5.86, 6.01], "N36": [0.86, 2.49, 1.92], "N37": [0.3, 8.65, 10.29], "N38": [3.69, 9.12, 3.49], "N39": [1.55, 3.73, 10.6], "N40": [7.3, 3.44, 10.73], "N41": [10.88, 4.27, 4.09], "N42": [4.73, 9.72, 7.41], "N43": [5.84, 3.13, 8.7], "N44": [8.96, 3.05, 2.29], "O45": [6.29, 0.71, 10.39], "O46": [0.34, 7.77, 7.07], "O47": [1.95, 0.72, 3.89], "O48": [6.03, 8.27, 9.91], "O49": [2.86, 8.91, 10.51], "O50": [10.34, 1.63, 4.09], "O51": [3.95, 7.26, 8.25], "O52": [1.28, 5.48, 6.0], "O53": [9.19, 1.22, 6.46], "O54": [0.64, 2.01, 7.7], "O55": [7.22, 1.41, 1.57], "O56": [8.78, 5.78, 3.1], "O57": [8.95, 8.87, 4.18], "O58": [8.04, 3.49, 6.53], "O59": [10.03, 2.57, 10.71], "O60": [1.28, 5.42, 1.89], "O61": [6.84, 9.31, 5.75], "O62": [6.55, 7.17, 7.9], "O63": [6.74, 9.43, 1.44], "O64": [3.84, 0.51, 9.84], "O65": [0.08, 9.72, 2.98], "O66": [2.2, 4.15, 8.12], "Si67": [9.97, 5.73, 4.25], "Si68": [1.35, 4.88, 9.32], "Si69": [1.69, 7.78, 10.83], "Si70": [1.44, 6.79, 2.74], "Si71": [4.1, 8.18, 6.9], "Si72": [7.39, 8.16, 8.93], "Si73": [6.05, 1.45, 4.75], "Si74": [6.26, 7.97, 1.94], "Si75": [8.14, 5.13, 6.73], "Si76": [8.88, 3.58, 0.58], "Si77": [2.27, 5.05, 0.65], "Si78": [10.57, 2.9, 3.01], "Si79": [2.83, 0.15, 0.1], "Si80": [2.08, 2.7, 7.38], "Si81": [3.43, 8.73, 1.81], "Si82": [6.05, 4.27, 4.82], "Si83": [6.04, 6.73, 4.68], "Si84": [7.97, 2.02, 7.12], "Si85": [0.76, 10.09, 9.39], "Si86": [3.78, 5.25, 3.12], "Si87": [1.28, 9.05, 6.69], "Si88": [0.08, 6.16, 6.92], "Si89": [3.43, 7.88, 4.6], "Si90": [3.47, 0.17, 8.29], "Si91": [5.33, 7.04, 9.05], "Si92": [7.73, 2.02, 2.98], "Si93": [10.62, 0.82, 7.11], "Si94": [6.78, 2.12, 9.77], "Si95": [1.5, 4.24, 4.89], "Si96": [6.36, 10.09, 7.05], "Si97": [6.67, 4.49, 9.46], "Si98": [7.17, 0.12, 0.64], "Si99": [3.39, 0.25, 3.37], "Si100": [0.43, 0.3, 4.22], "Si101": [3.54, 2.79, 4.89], "Si102": [10.03, 8.44, 3.06], "Si103": [8.55, 6.32, 1.54], "Si104": [0.7, 2.42, 0.31], "Si105": [5.05, 2.54, 7.3], "Si106": [9.27, 5.8, 9.52], "Si107": [8.68, 0.1, 9.11], "Si108": [9.56, 8.53, 10.86], "Si109": [7.42, 9.37, 4.25], "Sc110": [5.19, 6.1, 0.76]}}, "gap_in_hse06_ev": 4.23, "gap_in_r2scan_ev": 3.28, "levels": [{"charges": "0/−1", "above_valence_edge_in_hse06_ev": 0.68, "below_conduction_edge_in_hse06_ev": 3.55, "above_valence_edge_in_r2scan_ev": 0.09, "notes_on_hse06": ["Here a carrier lies mainly on the film's atoms beyond the defect's first neighbours at charge 0, in a trap that the film has anyway or that the defect made."]}], "states_in_hse06": [{"charge": "0", "unpaired_electrons": 1, "carriers": "some trapped elsewhere in the film", "lowest_of_the_charges_tried_at_fermi_levels": "below 0.68 eV", "formation_energy_in_r2scan_ev": -0.79, "bonds_of_the_added_Sc": "N at 2.04, N at 2.05, N at 2.05, N at 2.11, N at 2.84 Å", "atoms_with_most_spin": [{"atom": "N36", "spin": 0.83, "from_the_added_atom_angstrom": 5.6, "bonds": "Si at 1.72, Si at 1.72 Å"}], "unpaired_electrons_tried_in_either_method": [1], "starts": {"HSE06": 3, "r²SCAN": 8}, "largest_force_ev_per_angstrom": 0.02, "relaxed_positions_of_atoms_that_moved_over_0.15_angstrom": {"N6": [9.53, 7.95, 1.49], "N16": [7.08, 6.62, 1.26], "N18": [3.55, 4.86, 1.5], "N22": [5.46, 5.51, 9.74], "N25": [2.87, 3.99, 3.99], "N39": [1.38, 3.75, 10.63], "O47": [1.93, 0.85, 3.83], "O60": [1.0, 5.5, 1.9], "Si77": [2.07, 5.05, 0.74], "Si78": [10.46, 3.0, 3.1], "Si103": [8.69, 6.39, 1.53], "Sc110": [5.29, 5.71, 0.85]}}, {"charge": "−1", "unpaired_electrons": 0, "lowest_of_the_charges_tried_at_fermi_levels": "above 0.68 eV", "formation_energy_in_r2scan_ev": -0.7, "correction_included_in_hse06_ev": 0.18, "bonds_of_the_added_Sc": "N at 2.04, N at 2.05, N at 2.06, N at 2.10, N at 2.85 Å", "unpaired_electrons_tried_in_either_method": [0], "starts": {"HSE06": 1, "r²SCAN": 6}, "largest_force_ev_per_angstrom": 0.011, "relaxed_positions_of_atoms_that_moved_over_0.15_angstrom": {"N6": [9.53, 7.95, 1.49], "N16": [7.08, 6.62, 1.26], "N18": [3.54, 4.86, 1.49], "N22": [5.47, 5.52, 9.73], "N25": [2.88, 4.0, 4.0], "N39": [1.38, 3.74, 10.59], "O60": [0.98, 5.53, 1.89], "Si77": [2.03, 5.0, 0.75], "Si103": [8.69, 6.38, 1.53], "Sc110": [5.27, 5.72, 0.84]}}]}